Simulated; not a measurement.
{"formula": "Cu13Ge3MoS16", "space_group": "P-43n", "property": "surface energy and work function", "of": {"face": "(1 0 0)", "terminations": ["Cu4Ge (out of Cu7Ge), with 8 S at 1.29 Å, Cu6Ge2Mo at 2.61 Å, 8 S at 3.93 Å, Cu7Ge at 5.25 Å and 8 S at 6.56 Å beneath it as cut", "3 Cu (out of Cu7Ge), with 8 S at 1.27 Å beneath it as cut"]}, "method": {"name": "r²SCAN on a slab", "program": "dft", "known_error": "In our r²SCAN tests, work functions were 0.2 eV too low on average and up to 0.7 (37 faces of 16 crystals), and five elements' mean surface energies within 21% of measurement; compounds' are untested."}, "notes": ["The surface stress is rough: in our test on one face of a metal, it went from 0.8 to 1.9 N/m with the mesh and the thickness.", "The cut shares one plane's atoms unevenly between the two sides, and a face that ends in a whole plane can have very different values.", "The cut breaks 12.6 Cu–S (2.26 to 2.35 Å), 1.8 Cu–Mo (2.72 Å) and 1.8 Ge–S (2.25 Å) bonds per nm², for the two new faces together.", "The slab's two sides differ, so its energy and stress are their means, and any pair of numbers is in the order of the terminations.", "The slab is bare and stoichiometric. A learned potential (PET-OMat) chose its cut and starting positions, from which r²SCAN relaxed it, with its middle held. A reconstruction may have been missed, and no other thickness was tried."], "caution": "Some of these results are doubtful; see the notes after them.", "structure": {"cell": {"a": 10.549}, "sites": [["Cu", "6c", 0.25, 0.5, 0], ["Cu", "8e", 0.2472, 0.2472, 0.2472], ["Cu", "12f", 0.2581, 0, 0], ["Ge", "6d", 0.25, 0, 0.5], ["Mo", "2a", 0, 0, 0], ["S", "8e", 0.3759, 0.3759, 0.3759], ["S", "24i", 0.1216, 0.3737, 0.6286]], "relaxed_in": "r²SCAN", "starting_structure": "a measured one from the Crystallography Open Database", "slab": {"atoms": 66, "thickness_A": 10.5, "surface_cell": {"a": 10.55, "b": 10.55, "gamma": 90.0}}}, "values": {"mean_surface_energy_J_per_m2": 0.67, "work_function_eV": [4.67, 5.86], "mean_tensile_surface_stress_averaged_over_directions_N_per_m": -0.3, "outer_atoms_move_out_from_slab_middle_A": [{"Cu": {"least": -0.95, "greatest": -0.61}, "Ge": 0.33}, {"Cu": {"least": -1.45, "greatest": -1.0}}]}, "ground_state": {"method": "r²SCAN", "program": "dft", "energy_above_hull_meV_per_atom": 0, "magnetic_order": "none"}, "notes_on_the_results": {"notes": ["Relaxing forms new Cu–Cu bonds of 2.51 Å.", "It moves Cu atoms by up to 1.5 Å, so the values are of a face that has rearranged, and may no longer end as it was cut.", "Another cut of this face gives 0.71 J/m², as the mean of its two sides.", "The remaining notes are on the crystal's structure and ground state.", "The ground state's Fermi level lies less than 0.1 eV below a gap of about 0.7 eV, with 2 holes between them for every 66 atoms."]}, "run_times": {"this_property": ["The learned potential PET-OMat, first guess at the structure, which DFT may not use (66 atoms): 9 s on 4 vCPUs (Intel Xeon).", "The learned potential PET-OMat, screening and relaxations of candidate slabs, 5 runs: from 10 s (at most 112 atoms) to 4.0 min (at most 165 atoms, 2 faces) on 16 vCPUs, summing to 10 min.", "r²SCAN relaxation in a fixed cell, 6 runs (cell with vacuum): from 5.6 min (132 atoms, 9 k-points, 5 steps) to 15 min (132 atoms, 12 k-points, 7 steps) on 16 vCPUs (Intel Xeon), summing to 54 min.", "r²SCAN single point, 9 runs: from 2.8 min (66 atoms, 36 k-points, cell with vacuum) to 14 min (66 atoms, 216 k-points) on 16 vCPUs (Intel Xeon), summing to 63 min.", "Together these used 34 vCPU-hours.", "These runs were for 6 cuts of its faces together."]}}